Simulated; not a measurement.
{"material": "amorphous As₃₀Sb₂₀Te₅₀", "family": "selector and phase-change alloys", "design": {"base": "Te", "second": "As", "second_percent": 30, "third": "Sb", "third_percent": 20, "fourth": null, "fourth_percent": 0}, "nominal_atomic_percent": {"As": 30.0, "Sb": 20.0, "Te": 50.0}, "method": "One cell of this glass, which learned potentials quenched from the melt and DFT then relaxed. One cell's values scatter about the glass's. The melts were cooled under a load, which was chosen to bring six trial glasses near their measured densities. So fast a quench leaves more disorder than a real glass has, and the composition may really crystallise or unmix. VASP then calculated the cells in r²SCAN+rVV10 at one k-point, without spin. A cell counts as relaxed if no force is over 0.15 eV/Å. A learned potential proposes how the ions follow a strain or a field, and directions in which it slides are pinned. That can leave one cell's modulus a fifth too high. The moduli are Voigt's averages, an upper bound. Neighbours are counted within 0.4 Å of the sum of their covalent radii but not across four-membered rings, and their means are over the atoms. The mean bond length averages each kind of bond's median. The formation energy is from the elements' crystals and molecules, whose runs had their own cutoff and k-meshes, with no correction. The electrons' responses are plain r²SCAN's. The spectrum is of independent electrons on a finer mesh, with the empty bands raised by HSE06's shift. Tauc's line is fitted where α is 100,000 to 400,000 per cm. The index is at 1550 nm, from that spectrum alone. The index leaves out the defects' absorption, below the Tauc gap or under 0.25 eV in r²SCAN. A nearly gapless cell's index can be a fifth from the others'.", "check_against_measurements": {"summary": "Against measurements on chalcogenide films and glasses, this method's mean error, and its root-mean-square error in a change, were: density 3% low and 4% (32 cases, and 1 with no value); Young's modulus 14% low and 20% (32 cases); index 7% high and 11% (18 cases); dielectric constant κ 4% high and 24% (8 cases, and 2 with no value); Tauc gap 22% low and 29% (27 cases). Over amorphous materials of all sorts, they were 1% high and 2% for 50 bond lengths, and 1% high and 13% for 53 coordination numbers. Between like materials the Tauc gap did no better than predicting no change. There were too few cases to judge dielectric constant κ. No formation energy or thermal conductivity was compared.", "properties": {"density": {"bar": "met", "least_change_taken_as_resolved": "10%"}, "Young's modulus": {"bar": "missed, with an error in a change of 20%, against a bar of 13% and 44% for predicting no change", "least_change_taken_as_resolved": "22%"}, "refractive index": {"bar": "missed, with an error in a change of 11%, against a bar of 3.5% and 22% for predicting no change", "least_change_taken_as_resolved": "13%"}, "mean bond length": {"bar": "missed, with an error in a change of 2.7% among films, against a bar of 2% and 22% for predicting no change", "least_change_taken_as_resolved": "4%"}, "mean coordination number": {"bar": "missed, with an error in a change of 13% (15% among films), against a bar of 10% and 69% for predicting no change", "least_change_taken_as_resolved": "17%"}}, "failed": {"Tauc gap, between like materials": "an error in a change of 29%, against a bar of 9% and 24% for predicting no change"}}, "atoms_in_the_cell": {"As": 30, "Sb": 20, "Te": 50}, "density_g_per_cm3": 5.576, "youngs_modulus_gpa": 19.061, "mean_coordination": 2.64, "mean_bond_length_angstrom": 2.751, "formation_energy_ev_per_atom": 0.054, "refractive_index": 4.763, "tauc_gap_ev": 0.766, "bulk_modulus_gpa": 17.428, "shear_modulus_gpa": 7.233, "hse06_gap_between_levels_at_gamma_ev": 0.933, "failures": ["It gave no response to a field. The electrons didn't reach self-consistency."], "structure_from_the_learned_potential": {"cubic_cell_side_angstrom": 14.651, "positions_angstrom": {"As": [[6.251, 0.226, 13.757], [4.522, 2.769, 4.365], [4.219, 2.581, 0.632], [2.518, 6.996, 11.542], [5.598, 10.426, 0.295], [7.432, 12.692, 13.569], [11.558, 2.588, 9.101], [1.964, 8.303, 5.905], [2.206, 13.019, 6.68], [1.542, 4.781, 0.093], [3.658, 13.114, 1.368], [14.535, 13.387, 14.375], [1.103, 7.186, 0.078], [2.69, 1.04, 14.033], [4.533, 4.285, 9.4], [7.354, 13.422, 11.16], [12.609, 5.201, 0.747], [1.56, 14.428, 1.218], [14.342, 11.419, 1.188], [2.762, 5.189, 2.19], [2.577, 5.849, 9.308], [0.173, 6.817, 12.456], [4.085, 13.695, 13.655], [5.518, 3.22, 11.46], [1.079, 10.054, 4.372], [2.769, 2.77, 2.629], [9.763, 13.561, 13.957], [3.112, 9.711, 7.555], [8.88, 11.7, 10.309], [13.862, 7.174, 1.67]], "Sb": [[12.94, 3.674, 11.154], [14.4, 14.341, 3.863], [11.706, 2.723, 4.343], [8.777, 3.385, 1.485], [5.331, 6.241, 5.678], [8.831, 7.498, 0.449], [3.326, 2.149, 8.284], [13.799, 1.804, 7.676], [9.605, 4.655, 12.093], [11.482, 14.521, 10.437], [11.475, 8.263, 10.673], [0.891, 0.457, 11.09], [7.827, 10.06, 3.364], [6.779, 7.977, 11.296], [11.343, 5.12, 7.794], [6.887, 10.247, 9.09], [11.933, 10.241, 3.815], [9.532, 9.122, 7.101], [4.687, 13.189, 7.865], [13.825, 8.838, 7.516]], "Te": [[0.845, 3.444, 9.878], [3.62, 5.232, 13.176], [9.799, 11.457, 5.206], [2.954, 4.221, 5.949], [13.747, 2.088, 2.475], [7.94, 2.901, 10.182], [5.85, 1.058, 7.432], [9.314, 1.768, 6.838], [7.975, 0.549, 4.741], [12.294, 12.739, 2.233], [2.967, 11.889, 4.453], [9.036, 4.478, 5.938], [11.864, 10.437, 8.815], [13.457, 6.585, 9.469], [4.279, 0.992, 10.906], [6.172, 1.083, 1.593], [6.441, 11.603, 6.442], [13.497, 4.41, 6.062], [6.15, 4.629, 3.408], [1.192, 12.493, 12.324], [7.375, 5.267, 13.688], [8.028, 7.387, 5.215], [4.522, 7.705, 8.478], [11.586, 7.675, 5.757], [3.057, 10.57, 1.065], [12.262, 0.157, 5.749], [6.746, 4.749, 7.943], [10.76, 5.283, 2.651], [11.405, 12.289, 12.365], [4.595, 9.478, 12.545], [4.702, 11.593, 10.449], [14.545, 9.43, 12.153], [1.21, 10.088, 9.32], [9.916, 10.114, 1.452], [14.088, 13.795, 9.034], [13.912, 11.338, 5.798], [9.047, 0.689, 12.014], [6.59, 12.45, 2.658], [9.836, 0.896, 2.665], [13.369, 1.331, 12.728], [12.853, 9.73, 14.434], [10.632, 2.767, 14.094], [9.266, 6.948, 9.475], [1.894, 0.777, 5.718], [6.096, 8.112, 1.491], [8.665, 9.294, 12.9], [11.459, 6.732, 13.595], [3.988, 8.341, 4.218], [0.58, 5.828, 3.497], [9.703, 13.355, 8.447]]}}, "structure_relaxed_by_dft": {"cubic_cell_side_angstrom": 14.88, "positions_angstrom": {"As": [[6.317, 0.431, 13.906], [4.717, 3.094, 4.362], [4.273, 2.708, 0.668], [2.469, 7.014, 11.822], [5.598, 10.637, 14.841], [7.521, 13.122, 13.736], [11.808, 2.437, 9.24], [2.103, 8.491, 6.006], [2.195, 13.287, 6.741], [1.411, 4.803, 0.126], [3.817, 13.484, 1.415], [14.777, 13.648, 14.737], [1.017, 7.225, 0.113], [2.712, 1.142, 14.334], [4.647, 4.595, 9.506], [7.396, 13.646, 11.207], [12.674, 5.106, 0.768], [1.637, 14.701, 1.299], [14.67, 11.621, 1.305], [2.76, 5.335, 2.12], [2.539, 6.041, 9.51], [0.121, 6.887, 12.7], [4.165, 14.071, 13.866], [5.418, 3.151, 11.422], [1.191, 10.212, 4.433], [2.878, 2.924, 2.699], [9.792, 14.188, 13.993], [3.164, 9.9, 7.739], [8.965, 11.876, 10.467], [13.959, 7.104, 1.664]], "Sb": [[12.982, 3.626, 11.365], [14.664, 14.535, 4.033], [12.011, 2.738, 4.552], [8.846, 3.431, 1.868], [5.649, 6.621, 5.712], [8.745, 7.645, 0.464], [3.356, 2.56, 8.247], [14.161, 1.797, 7.974], [9.811, 4.854, 12.358], [11.851, 14.581, 10.681], [11.735, 8.47, 10.939], [0.922, 0.622, 11.62], [7.885, 10.379, 3.351], [7.234, 7.948, 11.394], [11.583, 4.949, 7.978], [7.062, 10.537, 9.071], [12.247, 10.19, 3.94], [9.674, 9.102, 7.023], [4.573, 13.669, 8.16], [14.101, 8.802, 7.705]], "Te": [[0.685, 3.441, 10.233], [3.464, 5.097, 13.377], [10.104, 11.441, 5.264], [3.154, 4.482, 5.954], [13.988, 2.033, 2.637], [7.776, 3.006, 10.038], [5.55, 1.177, 7.107], [9.358, 1.185, 7.086], [8.259, 14.819, 4.684], [12.473, 12.675, 2.355], [2.982, 12.146, 4.515], [9.289, 3.846, 6.155], [12.15, 10.461, 8.891], [13.593, 6.628, 9.743], [4.136, 0.906, 10.872], [6.24, 1.186, 1.574], [6.43, 12.082, 6.753], [13.761, 4.475, 6.235], [6.22, 5.07, 3.383], [1.121, 12.724, 12.648], [7.213, 5.694, 13.214], [8.345, 7.44, 5.026], [4.435, 7.852, 8.778], [11.821, 7.606, 5.961], [3.176, 10.964, 1.047], [12.544, 0.168, 5.941], [7.07, 4.699, 7.857], [10.989, 5.302, 2.778], [11.491, 12.559, 12.813], [4.609, 9.431, 12.63], [4.995, 11.589, 10.866], [14.804, 9.542, 12.353], [1.189, 10.303, 9.406], [10.055, 9.989, 1.574], [14.616, 14.107, 9.37], [14.193, 11.337, 5.913], [9.212, 0.687, 11.775], [7.156, 12.835, 2.233], [10.041, 0.951, 2.807], [13.332, 1.336, 13.05], [13.25, 9.99, 14.657], [10.226, 2.845, 14.376], [9.532, 7.044, 9.743], [1.92, 0.78, 5.692], [6.078, 8.474, 1.398], [8.773, 9.517, 13.192], [11.489, 6.744, 13.914], [4.17, 8.638, 4.408], [0.586, 5.915, 3.511], [10.147, 13.303, 8.615]]}}, "run_times": ["melt and quench on a learned NEP in LAMMPS, and an anneal on PET-MAD-S 1.6, 6 runs (100 atoms): 879 to 1,282 s each on 4 vCPUs (AMD EPYC).", "r²SCAN+rVV10 relaxation in VASP, 6 runs (100 atoms): 863 to 1,622 s each on 16 vCPUs (AMD EPYC, Intel Xeon).", "r²SCAN response to a field in VASP, with no result, 3 runs: 86 to 8,755 s each on 16 vCPUs (AMD EPYC, Intel Xeon).", "r²SCAN+rVV10 elastic constants in VASP, 6 runs (100 atoms): 974 to 2,026 s each on 16 vCPUs (AMD EPYC).", "HSE06 levels in VASP, 4 runs (100 atoms): 194 to 258 s each on 16 vCPUs (AMD EPYC, Intel Xeon).", "r²SCAN optical spectrum in VASP, 4 runs (100 atoms): 403 to 914 s each on 16 vCPUs (AMD EPYC, Intel Xeon).", "r²SCAN response to a field in VASP (100 atoms): 4,752 s on 16 vCPUs (AMD EPYC).", "r²SCAN+rVV10 force constants in VASP (100 atoms): 708 s on 16 vCPUs (Intel Xeon)."]}